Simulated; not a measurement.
{"formula": "KCo2In9", "space_group": "P6/mmm", "property": "magnetic ground state among collinear orders", "method": {"name": "r²SCAN", "program": "dft", "known_error": "On metals of V to Ni other than oxides and halides in our tests, it told rightly whether a magnet has a net moment or is an antiferromagnet in 82 of 96, made strong magnets' net moments 14% too large on average, and gave moments to 13 of 22 that have no magnetic order. Its competing phases and elements may have used one too. Put on one zero, their energies agreed within 0.13 meV per atom in nine of ten, but about one magnetic run in fifty ended in another state."}, "notes": ["The moments are spins alone, and a site's is that within a sphere whose radius is about 0.4 of its atom's shortest bond.", "r²SCAN puts the magnetic metals Cr, Fe and Co too low in energy beside many of their compounds, so one that has been made can seem unstable, most of all where that element is among its competing phases.", "Plain r²SCAN's moments in the antiferromagnetic metals that we tested were about right where the measured ones are large, but 1 to 2 μB too high where those are about 2 μB or less. Plain r²SCAN also gives moments, small or large, to many metals that have no magnetic order."], "caution": "Some of these results are doubtful; see the notes after them.", "structure": {"cell": {"a": 8.751, "c": 4.232}, "sites": [["K", "1a", 0, 0, 0], ["Co", "2c", "1/3", "2/3", 0], ["In", "3f", 0.5, 0, 0], ["In", "6m", 0.2097, 0.4194, 0.5]], "relaxed_in": "r²SCAN", "starting_structure": "a measured one from the Crystallography Open Database"}, "values": {"magnetic_order": "antiferromagnetic", "kind_of_order_is_decided_in_this_method": true, "net_moment_μB_per_formula_unit": 0.0, "site_moments_μB": {"Co": [0.66, -0.66]}, "list_of_orders": [{"order": "the ground state's order (spins opposed in all of the Co–Co pairs at 4.23 Å)", "energy_meV_per_magnetic_atom": -6.3}, {"order": "no moments", "energy_meV_per_magnetic_atom": 0}]}, "ground_state": {"method": "r²SCAN", "program": "dft", "energy_above_hull_meV_per_atom": 1}, "notes_on_the_results": {"notes": ["By their coarse meshes of k-points, the list's energies can be several meV off.", "Spins are opposed in all of the Co–Co pairs at 4.23 Å and in none at 5.05 Å. The spins form alternating (001) layers, 4.2 Å apart. Only some starts reach its moments, and DFT often gives such a metal moments that the real one lacks, so this one's may not be real.", "This is the lowest state found from 11 collinear starts. The list's distances and energies, per Co, are from rougher runs with fewer k-points, on the structure relaxed from parallel spins. With the full k-points, and relaxed only where that promised a gain, this state lies 5.7 meV per Co below the state without moments. Relaxing this order promised next to no gain, so its structure is the one to which the parallel start relaxed."]}}